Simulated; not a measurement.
{"formula": "Cs6IBr5", "space_group": "C2/m", "property": "Bader charges", "method": {"name": "r²SCAN+rVV10, with Bader's analysis of the density", "program": "our DFT code", "known_error": "In our tests on over 100 crystals, our DFT code's and VASP's mean charges of an element differed by 0.01 e in the median, and by about 0.3 e at most, in perchlorates, where our DFT code's match a calculation with all the electrons."}, "notes": ["A Bader charge is not an oxidation state: in a salt it's usually smaller, and in an alloy it also counts how the atoms share the space.", "Our own script averages the atoms' charges, and gives any maximum of the density on a bond between two like atoms of a non-metal or metalloid to those atoms.", "The values leave out spin–orbit coupling.", "The remaining notes are on the crystal's structure and ground state.", "The gap of a halide in r²SCAN+rVV10 is typically 25 to 35% too narrow, by our tests.", "With spin–orbit coupling a gap in r²SCAN+rVV10 is usually too narrow, so it needn't be nearer the real one than the gap without."], "structure": {"cell": {"a": 8.941, "b": 15.484, "c": 8.937, "beta": 109.53}, "sites": [["Cs", "4i", 0.2601, 0, 0.7457], ["Cs", "8j", 0.2418, 0.3276, 0.7434], ["I", "2a", 0, 0, 0], ["Br", "2d", 0, 0.5, 0.5], ["Br", "4g", 0, 0.3323, 0], ["Br", "4h", 0, 0.1622, 0.5]], "relaxed_in": "r²SCAN+rVV10", "starting_structure": "a calculated one from the Alexandria database"}, "values": {"mean_charges_e": {"Cs": 0.83, "I": -0.8, "Br": -0.84}, "mean_basin_volumes_Å3": {"Cs": 41.3, "I": 61.4, "Br": 49.1}}, "ground_state": {"method": "r²SCAN+rVV10", "program": "our DFT code", "energy_above_hull_meV_per_atom": 46, "magnetic_order": "none"}, "notes_on_the_results": {"notes": ["The basins leave out 5% of the cell, where the density is under 0.001 electrons per bohr³."]}, "run_times": {"this_property": ["Our DFT code, r²SCAN+rVV10 single point with Bader charges (12 atoms, 80 k-points): 18 s on 16 vCPUs (Intel Xeon)."]}}